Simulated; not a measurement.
{"formula": "La2OS2", "space_group": "P2_1/c", "property": "electronic permittivity and Born charges", "method": {"name": "HSE06 perturbation theory, with the ions held, on the structure from r²SCAN", "program": "dft", "known_error": "In our tests of HSE06 on 19 crystals without moments, the electronic permittivity was typically 2% from the measured one, and at worst 35% too low."}, "notes": ["The indices and the reflectance, at normal incidence, hold well below the gap and above the vibrations, and the polarisability is by Clausius and Mossotti's relation. A single permittivity is a mean over directions, and the single index and the reflectance follow from the mean electronic permittivity. The principal indices are listed lowest first, and the birefringence is their spread.", "Tensors have x along a and y in the plane of a and b, and a Born tensor is that of the atom at its site's listed position, with a row for each direction of the field. An element's sites are numbered in the structure's order.", "The structure's stability wasn't tested in HSE06.", "The remaining notes are on the crystal's structure and ground state.", "The gap in r²SCAN is typically 20 to 30% too narrow, by our tests."], "caution": "Some of these results are doubtful; see the notes after them.", "values": {"electronic_permittivity": 5.42, "refractive_index": 2.33, "principal_refractive_indices": [2.293, 2.333, 2.358], "birefringence": 0.064, "reflectance_below_the_gap": 0.159, "electronic_polarisability_Å3_per_formula_unit": 16.2, "electronic_permittivity_tensor": [[5.36, 0, -0.14], [0, 5.44, 0], [-0.14, 0, 5.46]], "born_charges_e": [{"site": "La1", "mean": 4.17, "tensor": [[4.02, 0.34, -0.19], [0.27, 4.24, -0.21], [-0.13, -0.11, 4.25]]}, {"site": "La2", "mean": 4.03, "tensor": [[4.07, 0.03, -0.05], [0.14, 4.15, -0.01], [-0.06, 0, 3.85]]}, {"site": "O", "mean": -2.99, "tensor": [[-3.07, 0.17, -0.05], [0.21, -3.11, 0.01], [-0.06, 0.05, -2.79]]}, {"site": "S1", "mean": -2.61, "tensor": [[-2.58, -0.18, 0.34], [-0.19, -2.5, -0.2], [0.28, -0.21, -2.76]]}, {"site": "S2", "mean": -2.59, "tensor": [[-2.45, -0.17, -0.06], [-0.09, -2.78, 0.22], [-0.03, 0.34, -2.55]]}]}, "structure": {"cell": {"a": 8.712, "b": 7.338, "c": 7.202, "beta": 98.09}, "sites": [["La", "4e", 0.083, 0.1306, 0.3098], ["La", "4e", 0.3606, 0.5558, 0.2474], ["O", "4e", 0.117, 0.0876, 0.65], ["S", "4e", 0.1717, 0.6522, 0.554], ["S", "4e", 0.421, 0.2269, 0.4731]], "relaxed_in": "r²SCAN", "starting_structure": "a calculated one from the Materials Project"}, "ground_state": {"method": "r²SCAN", "program": "dft", "energy_above_hull_meV_per_atom": 0, "magnetic_order": "none"}, "notes_on_the_results": {"notes": ["Those differ slightly, which adds to the error of any difference between the runs, and can by itself fail a check.", "The field's k-mesh was a little too coarse. So HSE06's response is corrected by two thirds of the change that r²SCAN shows from that mesh to a converged one, since HSE06's electronic permittivity changed by about that share in our tests. Uncorrected, the mean electronic permittivity is 5.35.", "The remaining notes are on the crystal's structure and ground state.", "Learned potentials relaxed some other structures of this formula and put them higher, and DFT didn't calculate them, so one may still be lower."]}, "run_times": {"this_property": ["HSE06 single point (20 atoms, 12 k-points): 17 s on 16 vCPUs (AMD EPYC).", "HSE06 DFPT permittivity and Born charges with their ground state (20 atoms, 12 k-points): 10 min on 32 vCPUs (Intel Xeon).", "r²SCAN DFPT permittivity and Born charges with their ground state (20 atoms, 12 k-points): 54 s on 16 vCPUs (AMD EPYC).", "r²SCAN DFPT permittivity and Born charges with their ground state (20 atoms, 36 k-points, further k-points of its own for the field's response): 45 s on 16 vCPUs (AMD EPYC).", "Together these used 6.1 vCPU-hours."]}}